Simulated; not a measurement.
{"formula": "Y4MgZn2Ga", "space_group": "R-3m", "property": "electric field gradients and quadrupole couplings", "method": {"name": "r²SCAN", "program": "dft", "known_error": "In our tests on 74 crystals, 83 quadrupole couplings of various elements lay typically 10% from the measured ones, and within 25% four times in five, though small ones can be far off."}, "notes": ["The gradients are for atoms at rest. Vzz is the tensor's principal value of largest size. A coupling is the size of eQVzz/h, for the isotope's tabulated quadrupole moment Q (Stone, IAEA, INDC(NDS)-0833, 2021). A site's number counts its element's sites in the structure's order."], "caution": "Some of these results are doubtful; see the notes after them.", "values": {"sites": {"Y1": {"Vzz_1e21_V_per_m2": 0.56, "asymmetry": 0.0}, "Y2": {"Vzz_1e21_V_per_m2": -1.05, "asymmetry": 0.0}, "Mg": {"Vzz_1e21_V_per_m2": -0.34, "asymmetry": 0.0, "isotope": "25Mg", "quadrupole_coupling_size_MHz": 1.62, "highest_NQR_line_MHz": 0.487}, "Zn": {"Vzz_1e21_V_per_m2": 1.14, "asymmetry": 0.0, "isotope": "67Zn", "quadrupole_coupling_size_MHz": 3.35, "highest_NQR_line_MHz": 1.01}, "Ga": {"Vzz_1e21_V_per_m2": 0.24, "asymmetry": 0.0, "Vzz_axis": "along c (towards a neighbouring Y)", "isotope": "69Ga", "quadrupole_coupling_size_MHz": 0.989, "highest_NQR_line_MHz": 0.495}}}, "structure": {"cell": {"a": 5.115, "c": 25.206}, "sites": [["Y", "6c", 0, 0, 0.1297], ["Y", "6c", 0, 0, 0.3809], ["Mg", "3a", 0, 0, 0], ["Zn", "6c", 0, 0, 0.2601], ["Ga", "3b", 0, 0, 0.5]], "relaxed_in": "r²SCAN", "starting_structure": "a calculated one from the Alexandria database"}, "ground_state": {"method": "r²SCAN", "program": "dft", "energy_above_hull_meV_per_atom": 36, "magnetic_order": "none"}, "notes_on_the_results": {"notes": ["At Ga, a coarser mesh of k-points changes the gradient by 10%.", "By Löwdin's projections, Ga's p orbital along the axis of Vzz holds 0.95 electrons, and the two across it 0.97 each on average. These counts move charge from anions to cations, so they compare only between sites with like neighbours, and to about 0.03 electron. In our tests an imbalance of under 0.2 electron followed the gradient poorly.", "At Y1, Y2, Mg and Zn, a coarser mesh of k-points may change the gradient by up to a quarter, or by 0.04 × 10²¹ V/m² where it is small."]}, "run_times": {"this_property": ["r²SCAN single point with electric field gradients, 2 runs (8 atoms): 9 s (2,048 k-points) and 9 s (1,323 k-points) on 16 vCPUs (AMD EPYC).", "r²SCAN single point (8 atoms, 500 k-points): 16 s on 4 vCPUs (AMD EPYC).", "Together these used 5.9 vCPU-minutes."]}}